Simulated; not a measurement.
{"formula": "HfVCo", "space_group": "Amm2", "property": "relaxed structure and formation energy", "method": {"name": "r²SCAN", "program": "dft", "known_error": "On magnetic metals in our tests, it missed measured formation enthalpies by 0.08 eV per atom and volumes by 2% on average. Its competing phases and elements may have used any of our builds. Put on one zero, their energies agreed within 0.13 meV per atom in nine of ten, but about one magnetic run in fifty ended in another state."}, "notes": ["A learned potential took the relaxation's first steps, and DFT finished it. No distortion of lower symmetry was looked for, except any that an order of spins or orbitals brings, so the crystal may be unstable against one.", "The values with spin–orbit coupling rest on a further run, with no atom moved and the spins started along c. All the others leave it out.", "The hull is built from a list of measured and predicted phases of these elements, in the same method. Most of those were relaxed by a learned potential and then loosely by DFT, which in a few left the potential's cell as it was.", "In our tests the cohesive energies of 22 transition metals missed by 0.4 eV per atom on average, and a compound carries its elements' errors in proportion.", "The states at the Fermi level are averaged over about 0.1 eV.", "A label such as Hf1 counts that element's sites, in the structure's order.", "The formation energy is relative to hcp Hf, bcc V and ferromagnetic fcc Co (lower in r²SCAN than its usual form).", "r²SCAN puts the magnetic metals Cr, Fe and Co too low in energy beside many of their compounds, so one that has been made can seem unstable, most of all where that element is among its competing phases. In our tests, the formation energies of CoSb, Co₂P, Zr₂Co, HfCo₂, FeGe, FeSi and Cr₃Si lay about 0.1 to 0.2 eV per atom above measured ones, but those of Pt's alloys with Cr or Fe (CrPt₃, FePt, FePt₃ and Fe₃Pt) lay about as far below.", "r²SCAN can give a metal moments that are too large, or that the real one lacks, and can choose the wrong order."], "structure": {"cell": {"a": 8.276, "b": 5.067, "c": 8.446}, "sites": [["Hf", "4c", 0.1963, 0, 0], ["Hf", "4c", 0.3178, 0, 0.3372], ["V", "2a", 0, 0, 0.4953], ["V", "2b", 0.5, 0, 0.8168], ["V", "4d", 0, 0.246, 0.2518], ["Co", "4c", 0.2528, 0, 0.6688], ["Co", "4e", 0.5, 0.2433, 0.0723]], "relaxed_in": "r²SCAN", "before_relaxation": {"source": "a calculated one, made by putting other elements into a structure from the Materials Project or the Crystallography Open Database and relaxing it with the learned potential PET-OMat", "space_group": "Amm2", "cell": {"a": 8.281, "b": 5.087, "c": 8.45}, "sites": [["Hf", "4c", 0.1981, 0, 0], ["Hf", "4c", 0.3189, 0, 0.3359], ["V", "2a", 0, 0, 0.4969], ["V", "2b", 0.5, 0, 0.8191], ["V", "4d", 0, 0.2486, 0.2501], ["Co", "4c", 0.2556, 0, 0.6676], ["Co", "4e", 0.5, 0.2453, 0.0697]]}}, "values": {"formation_energy_eV_per_atom": -0.191, "energy_above_hull_meV_per_atom": 84, "cohesive_energy_eV_per_atom": 5.44, "band_gap_eV": 0.0, "states_at_fermi_level_per_eV_per_atom": 0.82, "unenhanced_sommerfeld_coefficient_mJ_per_K2_per_mol_of_atoms": 1.94, "density_g_per_cm3": 10.82, "volume_Å3_per_atom": 14.76, "magnetic_order": "antiferromagnetic", "kind_of_order_is_decided_in_this_method": true, "net_moment_μB_per_formula_unit": 0.0, "formation_energy_with_spin_orbit_eV_per_atom": -0.196, "band_gap_with_spin_orbit_eV": 0.0, "states_at_fermi_level_with_spin_orbit_per_eV_per_atom": 0.82, "dimensions_of_bonding": 3, "is_polar": true, "nearest_neighbours_Å": {"V–Co": 2.4, "V–V": 2.4, "Hf–Co": 2.81}, "neighbours": {"Hf1": "5 Co (1 at 2.84, 2 at 2.87 and 2 at 2.94 Å), 7 V (5 at 2.95 and 2 at 3.01 Å) and 4 Hf (1 at 3.02, 2 at 3.05 and 1 at 3.25 Å)", "Hf2": "7 Co at 2.81 to 2.97 Å, 5 V (3 at 2.95 and 2 at 3.00 Å) and 4 Hf (2 at 3.02 and 2 at 3.05 Å)", "V1": "4 V (2 at 2.40 and 2 at 2.52 Å), 2 Co at 2.55 Å and 6 Hf (2 at 2.95 and 4 at 3.01 Å) [icosahedron]", "V2": "6 Co (2 at 2.40, 2 at 2.44 and 2 at 2.49 Å) and 6 Hf at 2.95 Å [icosahedron]", "V3": "4 V at 2.40 to 2.57 Å, 2 Co at 2.55 Å and 6 Hf (4 at 2.95 and 2 at 3.00 Å) [icosahedron]", "Co1": "4 V (1 at 2.40 and 3 at 2.55 Å), 2 Co at 2.56 Å and 6 Hf at 2.84 to 2.95 Å [icosahedron]", "Co2": "2 V at 2.44 and 2.49 Å, 4 Co (1 at 2.47, 2 at 2.56 and 1 at 2.60 Å) and 6 Hf (2 at 2.81, 2 at 2.87 and 2 at 2.97 Å) [icosahedron]"}, "lowest_mixture_of_other_formulas": [{"formula": "HfCo", "space_group": "Pm-3m", "share_of_atoms": 0.667, "formation_energy_eV_per_atom": -0.412, "structure_is_from": "the Materials Project"}, {"formula": "V", "share_of_atoms": 0.333}], "energy_above_that_mixture_meV_per_atom": 84}, "notes_on_the_results": {"notes": ["Another structure of this formula, one from Alexandria in space group Imma, lies 24 meV per atom below the crystal. That structure has a formation energy of −0.215 eV per atom and 14.6 Å³ per atom, and is listed with 6 atoms in its primitive cell. On its own mesh of k-points, that structure's gap is zero in r²SCAN."]}, "run_times": {"relaxation_and_ground_state": ["The learned potential PET-OMat, first guess at the structure, which DFT may not use (12 atoms): 10 s on 4 vCPUs (AMD EPYC).", "r²SCAN single point (12 atoms, 48 k-points, spin-polarised): 88 s on 4 vCPUs (AMD EPYC).", "r²SCAN relaxation, 2 runs (spin-polarised): 56 s (12 atoms, 256 k-points, 6 steps) and 3.0 min (24 atoms, 240 k-points, 5 steps) on 16 vCPUs (AMD EPYC).", "r²SCAN single point, 5 runs (12 atoms, 180 k-points, light settings): from 21 s to 73 s (spin-polarised) on 4 vCPUs (AMD EPYC), summing to 4.2 min.", "r²SCAN single point, 20 runs (spin-polarised): from 20 s (12 atoms, 240 k-points, light settings) to 91 s (12 atoms, 180 k-points, light settings) on 16 vCPUs (AMD EPYC), summing to 18 min.", "r²SCAN single point with band energies (24 atoms, 240 k-points, bands at 136 k-points, spin-polarised): 3.0 min on 16 vCPUs (AMD EPYC).", "r²SCAN single point with density of states (24 atoms, 48 k-points, 384-point k-mesh for the density of states, spin-polarised): 59 s on 16 vCPUs (AMD EPYC).", "r²SCAN+SOC single point with density of states (24 atoms, 48 k-points, 384-point k-mesh for the density of states): 3.0 min on 16 vCPUs (AMD EPYC).", "Together these used 8.2 vCPU-hours."]}}